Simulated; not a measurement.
{"formula": "Hg2F5", "space_group": "P-1", "property": "electric field gradients and quadrupole couplings", "method": {"name": "r²SCAN", "program": "dft", "known_error": "These runs use the DFT code's usual PAW data, as the ground state did."}, "notes": ["The gradients are for atoms at rest. Vzz is the tensor's principal value of largest size. A coupling is the size of eQVzz/h, for the isotope's tabulated quadrupole moment Q (Stone, IAEA, INDC(NDS)-0833, 2021). A site's number counts its element's sites in the structure's order.", "Spin–orbit coupling is left out, which can move the gradients at and beside Hg. In our tests it moved some heavy elements' by next to nothing, and Bi's in Bi₂Se₃ by over half.", "The gradients are those of the magnetic state, whose order, uneven filling of the orbitals or slight distortion can give a site a gradient or an asymmetry that the structure's symmetry forbids. Where it makes a site's atoms differ, the largest is given. An NQR line leaves out the hyperfine field of that order, which would split it.", "The remaining notes are on the crystal's structure and ground state.", "r²SCAN can choose the wrong magnetic order, or give one to a crystal that really has none."], "caution": "The crystal's structure or ground state is in some doubt; see the notes after the results.", "structure": {"cell": {"a": 5.197, "b": 5.767, "c": 6.965, "alpha": 80.15, "beta": 72.25, "gamma": 89.91}, "sites": [["Hg", "2i", 0.1159, 0.4118, 0.2166], ["Hg", "2i", 0.3486, 0.1086, 0.7411], ["F", "2i", 0.0487, 0.7504, 0.0089], ["F", "2i", 0.1342, 0.3275, 0.5723], ["F", "2i", 0.2689, 0.8378, 0.5984], ["F", "2i", 0.3478, 0.0805, 0.1774], ["F", "2i", 0.524, 0.5878, 0.1799]], "relaxed_in": "r²SCAN", "starting_structure": "a calculated one from the Alexandria database"}, "values": {"sites": {"Hg1": {"Vzz_1e21_V_per_m2": 6.19, "asymmetry": 0.74, "Vzz_axis": "at 56° to its shortest bond (to F)", "isotope": "201Hg", "quadrupole_coupling_size_MHz": 58.0, "highest_NQR_line_MHz": 31.5}, "Hg2": {"Vzz_1e21_V_per_m2": 5.33, "asymmetry": 0.67, "Vzz_axis": "at 89° to its shortest bond (to F)", "isotope": "201Hg", "quadrupole_coupling_size_MHz": 49.9, "highest_NQR_line_MHz": 26.7}, "F1": {"Vzz_1e21_V_per_m2": -4.45, "asymmetry": 0.56}, "F2": {"Vzz_1e21_V_per_m2": 15.1, "asymmetry": 0.66}, "F3": {"Vzz_1e21_V_per_m2": 15.6, "asymmetry": 0.65}, "F4": {"Vzz_1e21_V_per_m2": 21.7, "asymmetry": 0.19}, "F5": {"Vzz_1e21_V_per_m2": 18.9, "asymmetry": 0.31}}}, "ground_state": {"method": "r²SCAN", "program": "dft", "energy_above_hull_meV_per_atom": 14, "magnetic_order": "antiferromagnetic"}, "notes_on_the_results": {"notes": ["We haven't compared a gradient at Hg1 and Hg2 with measurement, so the known error doesn't cover it.", "The remaining notes are on the crystal's structure and ground state.", "Where a spin is spread over several atoms, as here, the gap in r²SCAN was typically about half of HSE06's in our tests."]}, "run_times": {"this_property": ["r²SCAN single point with electric field gradients (28 atoms, 120 k-points, spin-polarised): 39 s on 16 vCPUs (Intel Xeon)."]}}